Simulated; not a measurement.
{"step": "COH* → OH* + C*", "face": "Ni(111)", "about": "Part of a network of reactions for the thermal atomic layer deposition of Ni on itself. The slab was cut from the crystal at rev-vdW-DF2's lattice (a = 3.497 Å), and is 6.1 Å thick, with its lowest 50% of atoms held. It's a magnet in rev-vdW-DF2, with up to 0.7 μB on an atom, and the learned potentials that proposed its structures take no spin. In rev-vdW-DF2's tests of this slab with Cl, CO and an adatom, a finer k-mesh than the energies' moved an energy of adsorption by up to 0.01 eV (0.8%), a wider cell (where the site was the same) by 0.007 eV (0.4%), and more held layers by 0.01 eV (0.6%), where the percentages are of those energies' mean size. r²SCAN+rVV10 makes the clean slab a stronger magnet than rev-vdW-DF2 does (0.81 μB an atom against 0.65), and can stand apart on it: counted from CH₄ and H₂, it puts a C atom 0.48 eV higher, against at most 0.13 on the pure metals without spin.", "method": "Plane-wave PAW DFT in our DFT code. rev-vdW-DF2 made the structures and vibrations, from starts that learned potentials proposed, and r²SCAN+rVV10, optB88-vdW and RPBE are single points on those structures. optB88-vdW is close kin to rev-vdW-DF2, so their agreement shows little, and RPBE has no dispersion, so it binds large fragments too weakly. A star marks what is adsorbed. Each fragment is alone in its cell on a clean face, where a film that grows is crowded and rough. Energies are electronic, with no zero-point energy unless they say so. The slab is Ni64, with its lowest 32 atoms held, in a cell of 0.85 nm² by 22.5 Å, with a dipole correction. Its k-mesh is 2×2 shifted for structures and 3×3 shifted for energies, which are extrapolated from a Gaussian smearing of 0.2 eV. Each energy had a search for lower electronic states. rev-vdW-DF2's also tested for a magnet, and the other methods have spin only where it found one. Wavenumbers are with the slab held still, so by the reduced mass the stretch of a bond to one of its atoms is too low, by up to about half where that atom is much the lighter. Reactants and products are each at their lowest found, and apart, from runs that aren't among those timed here. Atoms count as bonded within 1.22 times the sum of their covalent radii plus 0.1 Å, and hollows of different stacking aren't told apart.", "search": "The learned potential PET-MAD began 18 scans and 40 guesses with the bonds half made, and refined the lowest, which it also tried at 24 other places. Another learned potential climbed from 32 copies of the lowest tops. DFT tried 3 of the lowest paths, and a lower one may exist. Moves between sites and conformers are taken to be faster than the step. One calculator jumped between all these structures, which is the likely cause of any warning on its trajectory's energy.", "known_errors": ["Against 15 barriers of small molecules on Ru, Rh, Ir and NiAl, derived from measurements (three are those of functionals that match molecular beams, one of them RPBE), the mean absolute error was 0.41 eV (46% of the mean size) in rev-vdW-DF2, 0.50 (55%) in r²SCAN+rVV10, 0.35 (39%) in optB88-vdW and 0.16 (18%) in RPBE. On average rev-vdW-DF2 put the 7 from the gas 0.56 eV (77%) too low, the 5 splittings on the surface 0.29 eV (31%) too low and the 3 recombinations 0.28 eV (22%) too high. In rev-vdW-DF2, 29 differences between them of over 0.2 eV (0.87 on average) were 58% off, and 86% had the right sign. So rev-vdW-DF2 missed our pass mark (0.2 eV and 25%, with differences under 50% off and 85% right in sign). RPBE met it. Trends between faces are barely tested. No measured case had a halogen, a precursor or a large ligand, or was on Mo or a silicide.", "A random 162 steps were searched again on PET-MAD alone, about three times as hard and from another seed. In rev-vdW-DF2 its top was over 0.1 eV lower (about 14% of a typical barrier) in 24, and that much higher in 11. Only 10 of the lower ones were converged saddles that lead to the products, and those were at most 0.5 eV lower.", "As a test of the program alone, VASP made r²SCAN+rVV10 single points on the same structures for 1099 steps of smaller fragments without spin. Its barriers differed from our DFT code's by a mean 0.004 eV (0.6% of their mean size), and by at most 0.03."], "outcome": "The top is a saddle that was converged on DFT's forces, with a negative curvature along its mode. DFT relaxations from its two sides gave the structures before and after it. Those could stop at 0.05 eV/Å, so either may be a shelf and no true minimum.", "top_above_the_reactants_eV": {"rev-vdW-DF2": 1.79, "r²SCAN+rVV10": 1.74, "optB88-vdW": 1.74, "RPBE": 1.91, "range": "0.17 eV, 9% of their mean size (0.05 eV without RPBE)"}, "reaction_energy_eV": {"rev-vdW-DF2": 0.39, "r²SCAN+rVV10": 0.0, "optB88-vdW": 0.36, "RPBE": 0.69, "range": "0.69 eV, 192% of their mean size (0.39 eV without RPBE)", "signs": "too near zero to tell"}, "rates": {"about": "By transition-state theory, at kT/h over the highest in free energy of the top and the two sides, with no tunnelling, diffusion or count of equivalent paths. Where two fragments meet, a constant is per site, and is to be multiplied by both coverages. The adsorbate's atoms vibrate harmonically on a rigid slab, with imaginary modes and those under 50 cm⁻¹ raised to that, which understates the entropy of what is loosely bound.", "°C": [200, 300, 400], "forward": {"rev-vdW-DF2_zero_point_change_to_the_top_eV": -0.05, "rev-vdW-DF2_prefactor_over_the_top_at_300_°C_per_s": "2.3e+12", "log10_rate_constant_per_s": {"rev-vdW-DF2": [-6.2, -2.9, -0.6], "r²SCAN+rVV10": [-5.6, -2.4, -0.2], "optB88-vdW": [-5.7, -2.5, -0.3], "RPBE": [-7.5, -4.0, -1.5], "range": [1.9, 1.6, 1.3], "range_without_RPBE": [0.6, 0.5, 0.4]}}, "backward": {"rev-vdW-DF2_zero_point_change_to_the_top_eV": -0.03, "rev-vdW-DF2_prefactor_over_the_top_at_300_°C_per_s": "1.5e+13", "log10_rate_constant_per_s": {"rev-vdW-DF2": [-1.4, 1.2, 3.0], "r²SCAN+rVV10": [-5.0, -1.8, 0.5], "optB88-vdW": [-1.3, 1.3, 3.1], "RPBE": [0.5, 2.8, 4.3], "range": [5.5, 4.6, 3.8], "range_without_RPBE": [3.7, 3.1, 2.6]}}}, "in_rev-vdW-DF2": {"apart": {"COH*": "C to 3 Ni", "C*": "C to 3 Ni", "OH*": "O to 3 Ni"}, "along_the_path": {"before": {"eV_against_the_top_on_the_structures_mesh": -1.77, "parting_C1–O2_Å": 1.33, "bonded": "C to 3 Ni"}, "top": {"eV_against_the_top_on_the_structures_mesh": 0.0, "parting_C1–O2_Å": 1.96, "bonded": "C to 3 Ni; O to 1 Ni"}, "after": {"eV_against_the_top_on_the_structures_mesh": -1.13, "parting_C1–O2_Å": 4.01, "bonded": "C to 3 Ni; O to 2 Ni"}}, "at_the_top": {"bonds_to_the_slab_Å": {"C1–Ni(s)": [1.77, 1.77, 1.86], "O2–Ni(s)": [1.94]}, "own_bonds_Å": {"O2–H3": 0.98}, "bader_charge_e": -0.71, "bader_charges_e": {"C1": -0.34, "O2": -0.9, "H3": 0.54}, "work_function_eV": {"clean": 5.33, "with_it": 5.32}, "d_band_centre_of_the_bonded_atoms_when_clean_eV": -1.46, "moment_of_the_cell_μB": {"clean": 41.45, "with_it": 39.85}, "largest_move_of_a_slab_atom_Å": 0.22, "wavenumbers_cm-1": "310i 129 245 377 547 557 606 676 3574", "structure_Å": "C1 0.00 0.00 1.03; O2 -1.49 0.85 1.97; H3 -1.07 1.63 2.39; Ni(s) -1.05 -0.95 -0.02; Ni(s) 1.44 -0.82 0.18; Ni(s) 0.30 1.39 -0.02; Ni(s) -2.21 1.29 0.21"}}, "run_times": ["a search for a fragment's poses with the learned potential PET-MAD (67 atoms): 110 s on 16 vCPUs (Intel Xeon).", "a search for a step's saddles with the learned potential PET-MAD (67 atoms): 1,887 s on 16 vCPUs (Intel Xeon).", "rev-vdW-DF2 search for a saddle and its ends in our DFT code, with the learned potential PET-MAD choosing the steps (67 atoms): 1,285 s on 16 vCPUs (AMD EPYC).", "rev-vdW-DF2 relaxation of a slab in our DFT code (64 atoms): 78 s on 16 vCPUs (AMD EPYC).", "rev-vdW-DF2 single point on a slab in our DFT code, with a search for lower electronic states, 3 runs (64 to 67 atoms): 145 to 176 s each on 16 vCPUs (AMD EPYC, Intel Xeon).", "r²SCAN+rVV10 single point on a slab in our DFT code, with a search for lower electronic states, 2 runs (64 to 67 atoms): 550 to 763 s each on 16 vCPUs (AMD EPYC, Intel Xeon).", "optB88-vdW single point on a slab in our DFT code, with a search for lower electronic states, 2 runs (64 to 67 atoms): 158 to 305 s each on 16 vCPUs (AMD EPYC).", "RPBE single point on a slab in our DFT code, with a search for lower electronic states, 2 runs (64 to 67 atoms): 173 to 316 s each on 16 vCPUs (AMD EPYC, Intel Xeon).", "searches for saddles and their ends with a learned potential, and not DFT (67 atoms): 13 s on one shared H100.", "rev-vdW-DF2 force constants of an adsorbate by finite differences in our DFT code (67 atoms): 871 s on 16 vCPUs (Intel Xeon)."]}